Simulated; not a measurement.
{"formula": "Y2FeCoAl4", "space_group": "Amm2", "property": "orbital make-up of the electronic states", "method": {"name": "r²SCAN, with Löwdin's projections of the states", "program": "our DFT code", "known_error": "In our tests on 61 crystals, our DFT code and VASP agreed within 0.05 eV on a centre and 1 point on a share nine times in ten, but another choice of orbitals often changes a share by 10 to 60% of itself, and typically moves a centre by 0.1 eV, or by 0.3 for an early metal's d and 0.7 for a metal's p."}, "notes": ["Our DFT code projects the states on free atoms' orbitals, made orthogonal by Löwdin's method, and our own script averages over energy, so counts and shares are approximate.", "A shell's centre is the mean energy of the middle 80% of its filled states, over all its element's atoms, and its marks are the means around their 10% and 90% points. Its count includes its share of the bonds, so a formally empty shell has one too.", "Energies are from the Fermi level, and states are counted down to −12 eV, or −17 for Y 4d and Al 3p. A shell may have gaps between its marks, so its centre is a mean and needn't be a level. Weight in a distant band can pull a mark far out, and the centre too.", "Densities of states are of both spins, and are converged to about 5%, except beside narrow peaks and in dips. Those at the Fermi level are averaged over about 0.1 eV, so beside a steep edge they take in its tail.", "The rest of the states lies in shells that aren't named, such as most elements' outer s, or in no orbital, as between the atoms. Most metals' empty p shells aren't projected on, so their neighbours' counts and shares take in part of that weight.", "The d shell of Y is wide enough to take in part of the neighbours' states, so its weight in the filled states and at the Fermi level can be too high.", "The remaining notes are on the crystal's structure and ground state.", "r²SCAN puts the magnetic metals Cr, Fe and Co too low in energy beside many of their compounds, so one that has been made can seem unstable, most of all where that element is among its competing phases.", "r²SCAN can give a metal moments that are too large, or that the real one lacks, and can choose the wrong order."], "caution": "The crystal's structure or ground state is in some doubt; see the notes after the results.", "structure": {"cell": {"a": 6.998, "b": 4.018, "c": 10.277}, "sites": [["Y", "2a", 0, 0, 0], ["Y", "2b", 0.5, 0, 0.1238], ["Fe", "2a", 0, 0, 0.2767], ["Co", "2b", 0.5, 0, 0.8497], ["Al", "4c", 0.2005, 0, 0.7235], ["Al", "4c", 0.3114, 0, 0.4047]], "relaxed_in": "r²SCAN", "starting_structure": "a calculated one from the Open Quantum Materials Database"}, "values": {"filled_shells": {"Y 4d": {"electrons_per_atom": 2.1, "centre_eV": -2.12, "lower_mark_eV": -5.5, "upper_mark_eV": -0.3}, "Fe 3d": {"electrons_per_atom": 6.8, "centre_eV": -2.28, "lower_mark_eV": -3.7, "upper_mark_eV": -0.6}, "Co 3d": {"electrons_per_atom": 8.0, "centre_eV": -1.42, "lower_mark_eV": -2.7, "upper_mark_eV": -0.6}, "Al 3p": {"electrons_per_atom": 2.3, "centre_eV": -2.73, "lower_mark_eV": -6.2, "upper_mark_eV": -0.5}}, "states_at_the_fermi_level_per_eV_per_atom": 0.69, "mean_states_per_eV_per_atom_in_ranges_from_the_fermi_level": {"−1.5 to 0 eV": 0.99, "−0.3 to 0 eV": 0.67, "0 to 0.3 eV": 0.6, "0 to 1.5 eV": 0.5}, "shares_at_the_fermi_level_percent": {"Al 3p": 28, "Y 4d": 27, "Co 3d": 20, "Fe 3d": 16, "the rest": 9}, "states_at_the_fermi_level_per_eV_per_atom_of_its_element": {"Y 4d": 0.76, "Fe 3d": 0.9, "Co 3d": 1.08, "Al 3p": 0.38}}, "ground_state": {"method": "r²SCAN", "program": "our DFT code", "energy_above_hull_meV_per_atom": 86, "magnetic_order": "antiferromagnetic"}, "notes_on_the_results": {"notes": ["Within 1.5 eV of the Fermi level the density of states, per eV and atom and averaged over about 0.1 eV, is highest (1.39) at −1.30 eV. Within 1.5 eV of the Fermi level it is lowest (0.39) at +0.65 eV.", "The remaining notes are on the crystal's structure and ground state.", "Against the structure on which the magnetic orders were first compared, the lowest one's relaxation strains the crystal by up to 1.2% and shifts atoms by up to 0.05 Å."]}, "run_times": {"this_property": ["Our DFT code, r²SCAN single point with density of states (16 atoms, 300 k-points, 1,620-point k-mesh for the density of states, spin-polarised): 2.1 min on 16 vCPUs (AMD EPYC)."]}}